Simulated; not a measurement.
{"subject": "Diffusion of one Na adatom on bare β-Mo₂N(001)", "series": ["Adatoms on bare β-Mo₂N(001), in which the adatom changes", "Na adatoms on bare faces of compounds and semiconductors, in which the substrate changes"], "substrate": "The cell has Mo₆₄N₃₂ and one adatom, in 12.01 × 12.01 Å at 90°, and is 21.9 Å high. The slab was cut from the bulk crystal, with 4 atomic layers. The lowest 2 are held at the bulk's places. The best arrangements from annealing with the learned potential PET-MAD-S were at most 0.01 eV lower in DFT. Its lattice constants are r²SCAN+rVV10's. In r²SCAN+rVV10 this slab is slightly lower with weak magnetic moments, which may be an artefact of the functional. The clean slab was relaxed in each semilocal method, also from one random shake, which found nothing lower by over 0.02 eV.", "method": {"rev-vdW-DF2": "Plane-wave PAW in the DFT code, with a cutoff of 510 eV (the middle of a smooth one), 3 × 3 k-points centred on Γ, Gaussian smearing of 0.15 eV extrapolated to zero, and a dipole correction. Sites and saddles were run without spin, unless a test of each found a lower magnetic state. Each site and saddle is converged to 0.03 eV/Å on DFT's own forces, and each saddle's DFT curvature along its path is negative or nearly zero, unless a doubt says otherwise. Forces had an SCF tolerance of 1e-6 eV an atom, which is looser than the default. Each energy had the default, and the program's search for lower electronic states. In a magnetic slab that search keeps the order of the slab's moments.", "r²SCAN+rVV10": "Converged in the same way in the same cell, with a cutoff of 510 eV. rev-vdW-DF2's points didn't give its barriers, so it had a search of its own, from those paths.", "RPBE": "Converged in the same way in the same cell, with a cutoff of 510 eV. Its points began at rev-vdW-DF2's, and it had no search of its own for other sites or paths.", "search": "The learned potential PET-MAD-S v1.6.0 and then PET-OMAD-S v1.0.0, corrected to this case's 24 rev-vdW-DF2 points, proposed the structures. From 9 unlike places it found 2 sites and traced 1 path between sites. Exchange with the surface's atoms isn't covered. Every energy here is DFT's, but which sites a saddle joins, and the stability of each point in other directions, rest on that corrected potential.", "left_out": "The energies have no zero-point or thermal part, and no spin–orbit coupling. The cell is neutral, and the surface has no defects but those named."}, "known_errors": ["Against 87 measured barriers on flat faces, mostly of metals, r²SCAN+rVV10's median error is 26% (0.08 eV), more often too high than too low, which misses our mark of 20%. Between cases that share an adatom or a substrate and differ by over 0.1 eV, it has the right order in 169 of 186 pairs, with a mean error of 47% of the mean difference. The measurements have errors too, and those of different laboratories sometimes differ severalfold. Only 9 of them aren't on metals (Ge(001), Si(001), TiO2(110), graphene), and there the median error is 31% (0.09 eV), or 26% in PBEsol.", "Against 26 measured adsorption energies of metal atoms, nearly all on metals, r²SCAN+rVV10's median error is 26% (0.53 eV; always guessing the measured median gives 15%), and it binds too strongly in 21. That misses our mark of 10%.", "A harder search from other starts, begun on another potential, was made for 19 random cases of this sort (4 slower ones, on the less symmetric faces above all, had not ended, and may do worse). It changed 1 of 18 barriers by over 0.03 eV (+0.12 eV), and 3 more had a value in only one of the searches. Rearranged structures are only met by chance, and it met one over 0.1 eV below the usual search's lowest in 4 of those cases. In one its lowest site was 0.1 eV (3%) lower.", "Thicker or wider slabs of this sort weren't tried with an adatom."], "meanings": "An adsorption energy is from the clean slab and the free atom, and is negative where the atom binds. A barrier for hopping is the highest saddle on the lowest route that was found from the adatom's lowest site to a copy of it, less that site's energy. A structure counts as rearranged, and not as a site, if an atom of the slab has left its place, or if the adatom lies over 2 Å below where it would touch the slab from above (by covalent radii).", "doubts": ["Some of these results are doubtful; see the notes after them."], "energies_eV": {"barrier for hopping, in the easiest direction": {"rev-vdW-DF2": 0.127, "r²SCAN+rVV10": 0.137, "RPBE": 0.125}, "adsorption energy": {"rev-vdW-DF2": -1.618, "r²SCAN+rVV10": -1.633, "RPBE": -1.275}}, "agreement_between_methods": ["The barrier for hopping spans 0.012 eV among these 3 methods, or 9% of their mean size.", "The adsorption energy spans 0.358 eV among these 3 methods, or 24% of their mean size.", "They agree on the sign of each energy that more than one of them gives."], "rates_per_second": {"about": "At 25, 100, 250 and 400 °C, for crossing one copy of that saddle from the site that its barrier counts from, by transition-state theory with no tunnelling or recrossing. Every method takes rev-vdW-DF2's prefactors, which treat the adatom alone, on a held slab, as a quantum harmonic oscillator. The prefactors haven't been checked against measurements, and an error of 0.1 eV in a barrier changes a rate 49-fold at 25 °C and 5.6-fold at 400 °C.", "hopping, in the easiest direction": {"prefactor": "2.1e12, 2.1e12, 2.1e12, 2.1e12 (from vibrations of 1.8, 2.3 and 4.0 THz at the site, and 1.9 and 4.4 THz across the saddle)", "note": "The barrier is under 3 kT from 250 °C in rev-vdW-DF2 and RPBE, and from 400 °C in r²SCAN+rVV10. The motion is then no longer by separate hops, and the rate is only a scale.", "rev-vdW-DF2": "1.5e10, 4.0e10, 1.2e11, 2.3e11", "r²SCAN+rVV10": "9.9e9, 2.9e10, 9.8e10, 1.9e11", "RPBE": "1.6e10, 4.2e10, 1.3e11, 2.4e11", "fastest_over_slowest": "1.6, 1.5, 1.3, 1.2"}}, "routes_in_rev-vdW-DF2": {"barrier for hopping, in the easiest direction": "Routes of this height span the whole plane. On the corrected potential one of them has 2 moves, of 3.0 and 3.0 Å, and advances by (3.0, 3.0) Å."}, "sites_and_saddles_in_rev-vdW-DF2": {"lowest site": {"nearest_neighbours_A": "2 Mo at 3.32, 2 Mo at 3.37", "height_over_the_clean_slab's_outermost_atom_A": 2.27, "most_displaced_atom_of_the_slab": "N, by 0.03 Å", "adatom's_Bader_charge_e": 0.66, "adatom's_Hirshfeld_moment_muB": 0.0, "change_in_the_work_function_eV": -0.61, "atoms_around_the_adatom_A": "Na 0.00 0.00 0.00; Mo -1.50 1.50 -2.55; Mo 1.50 -1.50 -2.55; Mo 1.49 1.49 -2.63; Mo -1.49 -1.49 -2.63; N 0.00 3.02 -2.30; N 3.02 0.00 -2.30; N -3.02 0.00 -2.30; N 0.00 -3.02 -2.30"}, "saddle of the hop": {"energy_over_the_lowest_site_eV": 0.127, "nearest_neighbours_A": "1 N at 2.92, 1 Mo at 3.10, 1 Mo at 3.21", "height_over_the_clean_slab's_outermost_atom_A": 2.43, "most_displaced_atom_of_the_slab": "N, by 0.05 Å", "adatom's_Bader_charge_e": 0.68, "adatom's_Hirshfeld_moment_muB": 0.0, "change_in_the_work_function_eV": -0.67, "adatom's_rough_share_of_the_motion_along_the_path": 0.99, "atoms_around_the_adatom_A": "Na 0.00 0.00 0.00; N 0.20 -1.53 -2.48; Mo -1.31 -0.02 -2.81; Mo 1.71 -0.02 -2.72; N -2.82 1.49 -2.46; Mo -1.30 2.96 -2.72"}, "other site 1": {"energy_over_the_lowest_site_eV": 0.051, "nearest_neighbours_A": "1 N at 2.42, 1 Mo at 3.37, 1 Mo at 3.38, 2 Mo at 3.42", "height_over_the_clean_slab's_outermost_atom_A": 2.31, "most_displaced_atom_of_the_slab": "N, by 0.11 Å", "adatom's_Bader_charge_e": 0.72, "adatom's_Hirshfeld_moment_muB": 0.0, "change_in_the_work_function_eV": -0.57, "atoms_around_the_adatom_A": "Na 0.00 0.00 0.00; N 0.00 0.00 -2.42; Mo -1.52 -1.52 -2.60; Mo 1.53 1.53 -2.60; Mo -1.50 1.51 -2.68; Mo 1.51 -1.50 -2.68"}}, "in_the_other_searches": {"r²SCAN+rVV10": {"lowest site": {"nearest_neighbours_A": "1 N at 2.39, 1 Mo at 3.34, 1 Mo at 3.35, 1 Mo at 3.37, 1 Mo at 3.38", "size_of_the_adatom's_moment_muB": 0.05}, "saddle of the easiest hop": {"nearest_neighbours_A": "1 N at 2.95, 1 Mo at 3.06, 1 Mo at 3.21", "size_of_the_adatom's_moment_muB": 0.02}}}, "clean_surface": {"work_function_eV": {"rev-vdW-DF2": 4.14, "r²SCAN+rVV10": 3.77, "RPBE": 3.64}, "top_layer's_d_band_centre_from_the_Fermi_level_eV": {"rev-vdW-DF2": {"Mo": -0.27}}, "largest_Hirshfeld_moment_of_an_atom_muB": {"rev-vdW-DF2": 0.0, "r²SCAN+rVV10": 0.51, "RPBE": 0.0}}, "free_atom": {"moment_muB": {"rev-vdW-DF2": 1.0, "r²SCAN+rVV10": 1.0, "RPBE": 1.0}}, "notes_on_the_results": {"doubts": ["The clean slab is magnetic in r²SCAN+rVV10 (up to 0.51 μB on an atom), but not in rev-vdW-DF2 and RPBE. That magnetism may be an error of the functional, which its values then carry."]}, "run_times": ["r²SCAN+rVV10 relaxation of a clean slab (96 atoms): 3,805 s on 16 vCPUs (AMD EPYC).", "rev-vdW-DF2 relaxation of a clean slab, 2 runs (96 atoms): 217 to 707 s each on 16 vCPUs (AMD EPYC).", "search for sites and paths on the learned potential PET-MAD-S v1.6.0 (97 atoms): 224 s on 8 vCPUs (AMD EPYC).", "rev-vdW-DF2 single points that steer the search in the DFT code, 3 runs (97 atoms): 20 to 22 s each on one H100.", "search for sites and paths on the learned potential PET-OMAD-S v1.0.0, corrected to the DFT points so far, 5 runs (97 atoms): 123 to 441 s each on 8 vCPUs (AMD EPYC, Intel Xeon).", "rev-vdW-DF2 points that settle a minimum, and its search for lower states, in the DFT code, 2 runs (97 atoms): 60 to 93 s each on one H100.", "rev-vdW-DF2 points that settle a saddle, and its search for lower states, in the DFT code (97 atoms): 48 s on one H100.", "rev-vdW-DF2 single point of a clean slab, with the search for lower states, in the DFT code (96 atoms): 525 s on 16 vCPUs (AMD EPYC).", "rev-vdW-DF2 states of a free atom in the DFT code (1 atoms): 24 s on 8 vCPUs (AMD EPYC).", "rev-vdW-DF2 single points for the adatom's vibrations in the DFT code, 2 runs (97 atoms): 25 to 36 s each on one H100.", "r²SCAN+rVV10 single point of a clean slab, with the search for lower states, in the DFT code (96 atoms): 1,159 s on 16 vCPUs (AMD EPYC).", "r²SCAN+rVV10 states of a free atom in the DFT code (1 atoms): 128 s on 8 vCPUs (Intel Xeon).", "r²SCAN+rVV10 points that settle a minimum, and its search for lower states, in the DFT code, 3 runs (97 atoms): 76 to 84 s each on one H100.", "r²SCAN+rVV10 points that settle a saddle, and its search for lower states, in the DFT code, 3 runs (97 atoms): 90 to 112 s each on one H100.", "r²SCAN+rVV10 single points that steer the search in the DFT code, 7 runs (97 atoms): 18 to 45 s each on one H100.", "RPBE relaxation of a clean slab, 2 runs (96 atoms): 234 to 774 s each on 16 vCPUs (AMD EPYC).", "RPBE single point of a clean slab, with the search for lower states, in the DFT code (96 atoms): 645 s on 16 vCPUs (AMD EPYC).", "RPBE states of a free atom in the DFT code (1 atoms): 34 s on 8 vCPUs (Intel Xeon).", "RPBE points that settle a minimum, and its search for lower states, in the DFT code, 2 runs (97 atoms): 39 to 51 s each on one H100.", "RPBE points that settle a saddle, and its search for lower states, in the DFT code (97 atoms): 48 s on one H100."]}